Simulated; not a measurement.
{"series": "Guests in place of Si at the metastable form of the coincidence interface of Si-terminated NiSi2(111) with O-terminated α-quartz SiO2(0001)", "what_changes": "the guest", "about": "These values are gathered from the members' own records, and the series may have further members that aren't given here. A pair of members is compared in the methods that have both. The methods disagree on it if two put it in opposite orders, each by more than any stated margin, and it's otherwise too close to tell if one is within that margin. Signs are counted likewise. A percentage is null where the mean size is within the margin. Agreement between methods doesn't show that they're right.", "quantities": [{"quantity": "segregation energy, in eV: the guest's lowest form at the interface less its lowest in the bulk, so negative where it's bound", "methods_and_checks": ["r²SCAN relaxations, from a learned potential's search, with the other methods as single points on those structures, scaled to their own lattices. They're at 0 K, with one guest in a small periodic cell. A guest is kept to its named sort of site, in the bulk too, though it may prefer another. In our tests on 6 cases at interfaces, twice the area moved the lowest segregation energy by 0.04 eV on average (8% of the mean size, and at most 0.11 eV), and the change in the work of separation by 0.07 eV on average (8% of the mean size, and at most 0.18 eV). Harder searches on other potentials found a form over 0.05 eV lower, in the bulk or at the interface, in none of 20 random cases, and on the faces in 4 of 20. None of those tests had a compound wire or SiO2. Too few measurements could be compared to pass or fail our segregation energies at interfaces. Against the only one, a loosely measured enthalpy at Al's interface with Al₂O₃, r²SCAN bound the guest too weakly, by 57% of the measured size. The clean interface already has Ni on a site of the crystal's Si (2.4 Å from the plane). Sites here are named by their atoms in the clean cell. So a guest or vacancy in such an atom's place is really on the other sublattice, and its binding includes that antisite's removal, while the other element in its place restores the crystal's order."], "members": [{"member": "B in place of Si", "note": "The clean interface is only metastable. ", "r²SCAN": -1.05, "PBEsol": -1.21, "RPBE": -1.12}, {"member": "C in place of Si", "note": "The clean interface is only metastable. ", "r²SCAN": -2.33, "PBEsol": -2.62, "RPBE": -2.17}, {"member": "S in place of Si", "note": "The clean interface is only metastable. A form that counts at the interface moves three or more of the host's atoms by over 0.6 Å in this narrow cell, so its energy may depend on the coverage. In its lowest form at the interface the two sides have sheared by 0.5 Å, which one atom couldn't do to a wide interface, so its energy depends on the cell's coverage. In RPBE, at the interface, there's no value. Another form or spin state lies over 0.05 eV below r²SCAN's lowest there, in that method.", "r²SCAN": -1.89, "PBEsol": -1.5}, {"member": "Cl in place of Si", "note": "The clean interface is only metastable. ", "r²SCAN": -3.6, "PBEsol": -3.0, "RPBE": -3.25}, {"member": "Ni in place of Si", "note": "The clean interface is only metastable. ", "r²SCAN": 1.07, "PBEsol": 0.86, "RPBE": 0.67}, {"member": "As in place of Si", "note": "The clean interface is only metastable. ", "r²SCAN": -1.33, "PBEsol": -1.1, "RPBE": -1.03}, {"member": "Sb in place of Si", "note": "The clean interface is only metastable. ", "r²SCAN": -2.55, "PBEsol": -2.25, "RPBE": -1.99}], "agreement": {"margin": 0.05, "all methods": {"on_each_member's_sign": {"agree": 7, "disagree": 0}, "on_each_pair's_order": {"agree": 19, "disagree": 2}}, "PBEsol against r²SCAN": {"on_each_member's_sign": {"agree": 7, "disagree": 0}, "on_each_pair's_order": {"agree": 19, "disagree": 2}, "mean_difference": 0.123, "mean_absolute_difference_as_percent_of_the_mean_size": 15.8, "mean_absolute_difference_in_changes_between_members_as_percent_of_their_mean_size": 24.0}, "RPBE against r²SCAN": {"on_each_member's_sign": {"agree": 6, "disagree": 0}, "on_each_pair's_order": {"agree": 13, "disagree": 2}, "mean_difference": 0.15, "mean_absolute_difference_as_percent_of_the_mean_size": 15.4, "mean_absolute_difference_in_changes_between_members_as_percent_of_their_mean_size": 21.5}}}, {"quantity": "change in the ideal work of separation, in eV for each guest, when the interface is parted into two free faces, with the guest on the face of the wire", "methods_and_checks": ["r²SCAN relaxations, from a learned potential's search, with the other methods as single points on those structures, scaled to their own lattices. They're at 0 K, with one guest in a small periodic cell. A guest is kept to its named sort of site, in the bulk too, though it may prefer another. In our tests on 6 cases at interfaces, twice the area moved the lowest segregation energy by 0.04 eV on average (8% of the mean size, and at most 0.11 eV), and the change in the work of separation by 0.07 eV on average (8% of the mean size, and at most 0.18 eV). Harder searches on other potentials found a form over 0.05 eV lower, in the bulk or at the interface, in none of 20 random cases, and on the faces in 4 of 20. None of those tests had a compound wire or SiO2. This sort missed its lab check, of the sign of a guest's effect on adhesion. With the guest in the lowest form that counted on either face, r²SCAN (in some cases r²SCAN+rVV10) had the right sign in 12 of 13 cases where it lowers a measured adhesion, and in 6 of 11 where it raises one (3 of 11 before we found values on oxides' faces unsound, and stopped counting them). With the guest kept on the wire's face those were 9 of 13 and 9 of 11. Most of the measurements are loose, and a bare face can be far more reactive than a real one. The clean interface already has Ni on a site of the crystal's Si (2.4 Å from the plane). Sites here are named by their atoms in the clean cell. So a guest or vacancy in such an atom's place is really on the other sublattice, and its binding includes that antisite's removal, while the other element in its place restores the crystal's order."], "members": [{"member": "B in place of Si", "note": "The clean interface is only metastable. Relaxed again without the guest, the host of the form on the NiSi2 ends in another form, 0.11 eV below the clean parted cell in r²SCAN. The guest's energies there count from that host. If it takes that form only once the guest has gone, they're too high by as much. In r²SCAN, PBEsol and RPBE, on the faces, the cell without the guest is magnetic, and the guest can change its moments. The clean NiSi2 parts more easily within itself, so this isn't where the joint would break, and its own atoms may also gain by staying on the other face. So its faces are metastable, and the value of a guest that disturbs them is unsure by up to about 1.2 eV. The bare oxygen-rich face is far more reactive than a real one, and the lowest way of pairing its oxygens wasn't searched for.", "r²SCAN": -0.2, "PBEsol": 0.15, "RPBE": -0.08}, {"member": "C in place of Si", "note": "The clean interface is only metastable. A form on the faces that relaxed about 0.3 eV lower isn't counted, since in it the guest and another defect lie apart. A form that counts on the faces moves three or more of the host's atoms by over 0.6 Å in this narrow cell, so its energy may depend on the coverage. In r²SCAN, PBEsol and RPBE, on the faces, the cell without the guest is magnetic, and the guest can change its moments. The clean NiSi2 parts more easily within itself, so this isn't where the joint would break, and its own atoms may also gain by staying on the other face. So its faces are metastable, and the value of a guest that disturbs them is unsure by up to about 1.2 eV. The bare oxygen-rich face is far more reactive than a real one, and the lowest way of pairing its oxygens wasn't searched for.", "r²SCAN": -0.49, "PBEsol": -0.2, "RPBE": -0.54}, {"member": "S in place of Si", "note": "The clean interface is only metastable. A form that counts at the interface moves three or more of the host's atoms by over 0.6 Å in this narrow cell, so its energy may depend on the coverage. In its lowest form at the interface the two sides have sheared by 0.5 Å, which one atom couldn't do to a wide interface, so its energy depends on the cell's coverage. In RPBE, at the interface, there's no value. Another form or spin state lies over 0.05 eV below r²SCAN's lowest there, in that method. In r²SCAN, PBEsol and RPBE, on the faces, the cell without the guest is magnetic, and the guest can change its moments. The clean NiSi2 parts more easily within itself, so this isn't where the joint would break, and its own atoms may also gain by staying on the other face. So its faces are metastable, and the value of a guest that disturbs them is unsure by up to about 1.2 eV. The bare oxygen-rich face is far more reactive than a real one, and the lowest way of pairing its oxygens wasn't searched for.", "r²SCAN": -1.79, "PBEsol": -1.6}, {"member": "Cl in place of Si", "note": "The clean interface is only metastable. In r²SCAN, PBEsol and RPBE, on the faces, the cell without the guest is magnetic, and the guest can change its moments. The clean NiSi2 parts more easily within itself, so this isn't where the joint would break, and its own atoms may also gain by staying on the other face. So its faces are metastable, and the value of a guest that disturbs them is unsure by up to about 1.2 eV. The bare oxygen-rich face is far more reactive than a real one, and the lowest way of pairing its oxygens wasn't searched for.", "r²SCAN": -1.62, "PBEsol": -1.65, "RPBE": -1.55}, {"member": "Ni in place of Si", "note": "The clean interface is only metastable. Relaxed again without the guest, the host of the form on the NiSi2 ends in another form, 0.56 eV below the clean parted cell in r²SCAN. The guest's energies there count from that host. If it takes that form only once the guest has gone, they're too high by as much. In r²SCAN, PBEsol and RPBE, on the faces, the cell without the guest is magnetic, and the guest can change its moments. The clean NiSi2 parts more easily within itself, so this isn't where the joint would break, and its own atoms may also gain by staying on the other face. So its faces are metastable, and the value of a guest that disturbs them is unsure by up to about 1.2 eV. The bare oxygen-rich face is far more reactive than a real one, and the lowest way of pairing its oxygens wasn't searched for.", "r²SCAN": -1.47, "PBEsol": -1.25, "RPBE": -1.15}, {"member": "As in place of Si", "note": "The clean interface is only metastable. Relaxed again without the guest, the host of the form on the NiSi2 ends in another form, 0.92 eV below the clean parted cell in r²SCAN. The guest's energies there count from that host. If it takes that form only once the guest has gone, they're too high by as much. In r²SCAN, PBEsol and RPBE, on the faces, the cell without the guest is magnetic, and the guest can change its moments. The clean NiSi2 parts more easily within itself, so this isn't where the joint would break, and its own atoms may also gain by staying on the other face. So its faces are metastable, and the value of a guest that disturbs them is unsure by up to about 1.2 eV. The bare oxygen-rich face is far more reactive than a real one, and the lowest way of pairing its oxygens wasn't searched for.", "r²SCAN": -0.6, "PBEsol": -0.55, "RPBE": -0.6}, {"member": "Sb in place of Si", "note": "The clean interface is only metastable. In r²SCAN, PBEsol and RPBE, on the faces, the cell without the guest is magnetic, and the guest can change its moments. The clean NiSi2 parts more easily within itself, so this isn't where the joint would break, and its own atoms may also gain by staying on the other face. So its faces are metastable, and the value of a guest that disturbs them is unsure by up to about 1.2 eV. The bare oxygen-rich face is far more reactive than a real one, and the lowest way of pairing its oxygens wasn't searched for.", "r²SCAN": -0.64, "PBEsol": -0.62, "RPBE": -0.71}], "agreement": {"margin": 0.05, "all methods": {"on_each_member's_sign": {"agree": 6, "disagree": 1}, "on_each_pair's_order": {"agree": 19, "disagree": 0, "too_close_to_tell": 2}}, "PBEsol against r²SCAN": {"on_each_member's_sign": {"agree": 6, "disagree": 1}, "on_each_pair's_order": {"agree": 19, "disagree": 0, "too_close_to_tell": 2}, "mean_difference": 0.156, "mean_absolute_difference_as_percent_of_the_mean_size": 16.9, "mean_absolute_difference_in_changes_between_members_as_percent_of_their_mean_size": 23.4}, "RPBE against r²SCAN": {"on_each_member's_sign": {"agree": 6, "disagree": 0}, "on_each_pair's_order": {"agree": 14, "disagree": 0, "too_close_to_tell": 1}, "mean_difference": 0.065, "mean_absolute_difference_as_percent_of_the_mean_size": 12.5, "mean_absolute_difference_in_changes_between_members_as_percent_of_their_mean_size": 25.1}}}]}